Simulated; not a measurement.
{"formula": "Mo3Ge", "space_group": "Pm-3n", "property": "lattice thermal conductivity", "of": {"temperature_K": 600}, "method": {"name": "the phonons' Boltzmann equation with three-phonon, four-phonon and isotope scattering but none by electrons, and wave-like tunnelling between branches, on forces from r²SCAN", "program": "The DFT code, phono3py 4.13 and FourPhonon 1.3, with our own scripts for the force constants", "known_error": "In our test on six metals, against the lattice's part in published calculations that have the electrons' scattering, three came within 15% and three were about 2 to 4 times too high, and four carbides and nitrides that we checked for their high values were 4 to 9 times too high."}, "notes": ["The conductivity is a mean over directions, for the perfect lattice as it is at 0 K, whether or not that survives to this temperature.", "The force constants were fitted to the forces in 62 randomly displaced supercells, without the long-range forces of Born charges, which need a gap.", "In r²SCAN the crystal has no gap, or one of under 0.1 eV. Heat that electrons carry, which is most of a good metal's, is left out, and so is their scattering of phonons. In our test, InAs, InSb and black phosphorus, whose calculated gaps are under 0.1 eV, came within 13% of their measured conductivities. Cu, TiC and θ-TaN came within 15% of the lattice's part in published calculations that have that scattering, but W was 4 times as high. Al was about 2 to 3.5 times as high as published even without it.", "The strongest bonds set the cubic forces' share, which says little of a loosely held atom.", "The carriers' medians are weighted by the heat that each mode carries, and that of the free path needn't be the product of the other two. These medians follow whichever modes still carry the heat, so more scattering can raise them.", "Branches are counted from the lowest at each wavevector.", "The phonons' mesh has 1,331 wavevectors, and a listed mode's share of the heat is that of all its equivalent wavevectors together. The modes nearest Γ also stand for the longer waves that the mesh misses, so their shares, and those of the lowest frequencies, depend on the mesh.", "Tunnelling between branches is in the conductivity, and is left out of the shares of the heat and of the medians. Tunnelling isn't calculated again for any figure in grains, with one isotope or without four-phonon scattering.", "The grains' walls are taken to scatter every phonon.", "The heat capacity and the diffusivity too are the vibrations' alone.", "The supercells' electrons are smeared by 0.2 eV, which weakens any anomaly that comes from the Fermi surface.", "Wavevectors q are in the reciprocal axes of the conventional cell."], "caution": "Some of these results are doubtful; see the notes after them.", "structure": {"cell": {"a": 4.934}, "sites": [["Mo", "6c", 0.25, 0, 0.5], ["Ge", "2a", 0, 0, 0]], "relaxed_in": "r²SCAN", "starting_structure": "a calculated one from the Materials Project"}, "values": {"conductivity_W_per_m_K": 15, "isotopically_pure_conductivity_W_per_m_K": 17, "conductivity_in_100_nm_grains_W_per_m_K": 11, "lattice_thermal_diffusivity_mm2_per_s": 5.4, "isochoric_heat_capacity_MJ_per_m3_K": 2.7, "heat_carriers": {"median_free_path_nm": 17, "median_speed_km_per_s": 2.8, "median_lifetime_ps": 7.5, "percent_of_heat_capacity_that_carries_half_the_heat": 6.0}, "frequency_below_which_heat_is_carried_cm-1": {"50%": 131, "90%": 224}, "percent_of_heat_by_frequency_cm-1": {"0 to 50": 12, "50 to 100": 22, "100 to 150": 25, "150 to 200": 23, "200 to 250": 14, "250 to 300": 5}, "percent_of_heat_by_branch": {"1": 16, "2": 14, "3": 20, "4": 4, "5": 3, "6": 2, "7 to 24": 41}, "modes_that_carry_the_most_heat": [{"branch": 3, "at": "q = (1/11, 1/11, 0)", "equivalent_wavevectors": 12, "frequency_cm-1": 56, "speed_km_per_s": 6.2, "lifetime_ps": 21, "percent_of_heat": 2.9}, {"branch": 3, "at": "q = (1/11, 0, 0)", "equivalent_wavevectors": 6, "frequency_cm-1": 41, "speed_km_per_s": 6.6, "lifetime_ps": 27, "percent_of_heat": 2.4}, {"branch": 3, "at": "q = (2/11, 1/11, 0)", "equivalent_wavevectors": 24, "frequency_cm-1": 87, "speed_km_per_s": 5.8, "lifetime_ps": 10, "percent_of_heat": 2.0}, {"branch": 1, "at": "q = (1/11, 0, 0)", "equivalent_wavevectors": 6, "frequency_cm-1": 20, "speed_km_per_s": 3.3, "lifetime_ps": 87, "percent_of_heat": 1.9}, {"branch": 2, "at": "q = (1/11, 0, 0)", "equivalent_wavevectors": 6, "frequency_cm-1": 20, "speed_km_per_s": 3.3, "lifetime_ps": 87, "percent_of_heat": 1.9}, {"branch": 3, "at": "q = (1/11, 1/11, 1/11)", "equivalent_wavevectors": 8, "frequency_cm-1": 67, "speed_km_per_s": 6.1, "lifetime_ps": 23, "percent_of_heat": 1.8}, {"branch": 3, "at": "q = (2/11, 1/11, 1/11)", "equivalent_wavevectors": 24, "frequency_cm-1": 94, "speed_km_per_s": 5.7, "lifetime_ps": 9.5, "percent_of_heat": 1.7}, {"branch": 1, "at": "q = (1/11, 1/11, 0)", "equivalent_wavevectors": 12, "frequency_cm-1": 28, "speed_km_per_s": 3.2, "lifetime_ps": 38, "percent_of_heat": 1.4}], "heat_capacity_weighted_anharmonic_linewidth_percent_of_frequency": 0.5, "cubic_forces_at_classical_thermal_displacements_percent_of_harmonic": 15, "four_phonon_percent_of_heat_carrying_phonons_scattering": 10, "tunnelling_percent_of_conductivity": 4}, "ground_state": {"method": "r²SCAN", "program": "dft", "energy_above_hull_meV_per_atom": 0, "magnetic_order": "none"}, "notes_on_the_results": {"notes": ["Its phonons live so long that scattering by electrons, which is left out, may well dominate. So the conductivity may be several times too high, and fall too fast with temperature.", "The conductivity would be 13% higher without four-phonon scattering, and 3% lower in the relaxation-time approximation.", "Our own correction for the longest sound waves, which phono3py's mesh samples poorly, gives 5% of the conductivity.", "A separate calculation of its harmonic spectrum, by frozen waves, found no imaginary mode at its own wavevectors."]}, "run_times": {"this_property": ["Drawing of randomly displaced supercells: 1 s on 4 vCPUs (Intel Xeon).", "r²SCAN single point, 66 runs: from 9 s (24 atoms, 48 k-points) to 2.8 min (40 atoms, 45 k-points) on 16 vCPUs, summing to 30 min.", "phono3py and FourPhonon, phonon Boltzmann transport with three-phonon scattering and randomly sampled four-phonon processes, after a fit of force constants to given forces (8 atoms, 1,331 three-phonon q-points): 55 s on 16 vCPUs (AMD EPYC).", "Together these used 8.3 vCPU-hours."]}}